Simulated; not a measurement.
{"formula": "SrGeTeO6", "space_group": "P312", "property": "infrared spectrum", "method": {"name": "r²SCAN, from the harmonic vibrations at Γ and the Born charges", "program": "dft", "known_error": "In our tests of r²SCAN on 200 measured infrared and Raman lines of 41 crystals, half of the frequencies were within 1.6% and nine in ten within 7%, soft ones worst, but no intensity was compared with a measurement."}, "notes": ["By symmetry, the optical modes are 3A1, seen in Raman spectra alone; 5A2, seen in infrared spectra alone; and 8E, seen in both Raman and infrared spectra.", "The lines are at their harmonic, transverse frequencies. Stability away from Γ wasn't calculated. Only some are described one by one, mostly the strongest. Intensities are areas, averaged over directions and for a mole of the formula as it's written. A relative one has the largest as 100, and is null where symmetry forbids the line. Brackets give the direction of the field that is absorbed. Only the main shares of the kinetic energy are given. A line with no motion named may still stretch bonds.", "The values leave out spin–orbit coupling.", "The remaining notes are on the crystal's structure and ground state.", "The gap in r²SCAN is typically 20 to 30% too narrow, by our tests."], "values": {"infrared_active_lines": 13, "strongest_line_cm-1": 527, "its_intensity_km_per_mol": 2154, "total_intensity_km_per_mol": 5321, "highest_polar_longitudinal_frequency_cm-1": 741, "lines": [{"frequency_cm-1": 126, "symmetry": "E (⊥ c)", "relative_intensity": 8, "raman_active": true, "kinetic_energy": "Sr 77%"}, {"frequency_cm-1": 153, "symmetry": "A2 (∥ c)", "relative_intensity": 8, "raman_active": false, "kinetic_energy": "Sr 67%, O 25%"}, {"frequency_cm-1": 321, "symmetry": "E (⊥ c)", "relative_intensity": 53, "raman_active": true, "kinetic_energy": "O 82%"}, {"frequency_cm-1": 352, "symmetry": "E (⊥ c)", "relative_intensity": 3, "raman_active": true, "kinetic_energy": "Ge 59%, Te 34%"}, {"frequency_cm-1": 459, "symmetry": "E (⊥ c)", "relative_intensity": 23, "raman_active": true, "kinetic_energy": "O 94%", "motion": "stretches Ge–O"}, {"frequency_cm-1": 527, "symmetry": "E (⊥ c)", "relative_intensity": 100, "raman_active": true, "kinetic_energy": "O 89%", "motion": "stretches Ge–O and Te–O"}, {"frequency_cm-1": 569, "symmetry": "A2 (∥ c)", "relative_intensity": 21, "raman_active": false, "kinetic_energy": "O 80%, Ge 15%", "motion": "stretches Ge–O"}, {"frequency_cm-1": 662, "symmetry": "A2 (∥ c)", "relative_intensity": 23, "raman_active": false, "kinetic_energy": "O 84%", "motion": "stretches Te–O"}, {"frequency_cm-1": 712, "symmetry": "E (⊥ c)", "relative_intensity": 7, "raman_active": true, "kinetic_energy": "O 96%", "motion": "stretches Te–O"}, {"frequency_cm-1": 715, "symmetry": "A1", "relative_intensity": null, "raman_active": true, "kinetic_energy": "O 100%", "motion": "stretches Te–O"}], "all_absorbing_lines_cm-1": [126, 153, 176, 234, 298, 321, 352, 459, 527, 569, 598, 662, 712], "their_relative_intensities": [8, 8, 0, 0, 1, 53, 3, 23, 100, 21, 0, 23, 7]}, "structure": {"cell": {"a": 5.079, "c": 5.44}, "sites": [["Sr", "1a", 0, 0, 0], ["Ge", "1d", "1/3", "2/3", 0.5], ["Te", "1f", "2/3", "1/3", 0.5], ["O", "6l", 0.004, 0.3823, 0.6977]], "relaxed_in": "r²SCAN", "starting_structure": "a measured one from the Crystallography Open Database"}, "ground_state": {"method": "r²SCAN", "program": "dft", "energy_above_hull_meV_per_atom": 0, "magnetic_order": "none"}, "notes_on_the_results": {"notes": ["The Born charges, as means over directions and each element's atoms, are 2.67 for Sr, 3.72 for Ge, 4.61 for Te and −1.83 for O."]}, "run_times": {"this_property": ["r²SCAN DFPT Γ-point phonons, permittivity and Born charges with their ground state (9 atoms, 81 k-points, 160-point k-mesh for the field's response in a reduced basis): 4.3 min on 16 vCPUs (Intel Xeon)."]}}